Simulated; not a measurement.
{"title": "On MgF₂(110), one Mg atom takes 2 hfac in exchange for the surface's halide", "sort": "ligand exchange", "process": "A model of a step in thermal atomic layer etching. Materials and reagents are varied systematically, so this pair needn't be a known or workable etch.", "surface": "MgF₂(110). The reacting atom is one of the top Mg atoms, chosen for its low coordination. It starts with 5 F as neighbours, of which no F is terminal.", "notation": "Each energy is that of its equation's right side less the left, so it's negative where energy is released. What isn't in square brackets is a gas. hfac is hexafluoroacetylacetonate.", "series": [{"series": "On fluorides and fluorinated surfaces, a metal atom takes 2 hfac in exchange for the surface's halide", "what_changes": "the surface", "here": "MgF₂(110)"}, {"series": "On the (110) face of a rutile difluoride, a metal atom takes 2 hfac in exchange for the surface's halide", "what_changes": "the compound", "here": "MgF₂"}, {"series": "On MgF₂(110), one Mg atom takes 2 of an anionic ligand in exchange for the surface's halide", "what_changes": "the ligand", "here": "hfac"}, {"series": "On MgF₂(110), one Mg atom takes one hfac after another", "what_changes": "their number", "here": 2}, {"series": "On fluorides and fluorinated surfaces, a metal atom takes as many hfac as its valence", "what_changes": "the surface", "here": "MgF₂(110)"}], "method": {"slab": "The slab was cut from the crystal, at r²SCAN+rVV10's lattice, as a stoichiometric and nonpolar one whose ending the learned potential PET-MAD chose. Both its sides were relaxed in r²SCAN+rVV10 before its lowest atoms were held. For this record DFT relaxed all but the 40 held atoms of the slab's 144 (Mg₄₈F₉₆), in a periodic cell of 13.02 by 13.78 Å at 62° (1.58 nm²) that is 30 Å high.", "dft": "Plane-wave PAW DFT in our DFT code, with a cutoff of 570 eV (around which the plane waves fade out), the Γ point alone, Gaussian smearing of 0.02 eV and a dipole correction. Each gas is one molecule in a box, at the same cutoff. Structures were converged on r²SCAN+rVV10's own forces, to 0.03 eV/Å unless a doubt says otherwise, by our optimiser, in which a learned potential only chooses the next point. Each energy is then a single point with a search for lower electronic states, magnetic ones included. The values in HSE06-D3(BJ), rev-vdW-DF2, RPBE and ωB97M-V are such single points on r²SCAN+rVV10's structures, and not those methods' own minima or saddles. RPBE has no dispersion term, so can put a state that dispersion binds, as it does a large adsorbed molecule, far too high.", "search": "Each changed surface was searched with the potential PET-MAD-S 1.6, learned from r²SCAN without spin, with D3(BJ) added, in 192 to 528 relaxations from random starts, short hot dynamics, ligands placed anew and hops of anions. Only forms in which every ligand is whole and bonded to the reacting atom, and no other metal atom has moved by over 1.6 Å, were counted. Those counts include a deeper search, from new starts and with more moves of anions, for the surface with 2 hfac on its Mg atom and 2 F fewer and the surface without its Mg atom and 2 F. The vacancy was also searched without the limit on moves. Molecules' shapes and spins were searched with the learned potential OrbMol-v2. DFT relaxed the lowest one or few of each, and its own lowest is given. A lower form may exist.", "crystal": "The bulk crystal is MgF₂ in the space group P4_2/mnm, relaxed in r²SCAN+rVV10, with a 5×5×7 mesh of k-points."}, "known_errors": ["This sort missed our check against the temperatures at which chlorosilanes and TiCl₄ begin to etch fluoride powders, which tests only an order. Over 17 cases, the energy of an atom's whole removal from one flat face in r²SCAN+rVV10 put 28 of 38 like pairs (74%) in the measured order, where the mark was 75% and chance gives 50%. Those cases rest on seven slabs, and no other ligand or sort of surface was tested.", "A search with twice the effort and another seed led DFT to a form of one of the changed surfaces over 0.1 eV lower in 11 of 46 repeated cases (by up to 1.33 eV). Those repeats were made without any deeper search. On halides, slabs with 1.5 to 2.1 times the atoms changed 12 cases' energies by 0.076 eV on average (2.1% of their mean size), and by at most 0.22. VASP, on the same structures and where it found the same total moments, changed 26 cases' energies by 0.035 eV on average (1.3% of their mean size), and by at most 0.18. A finer k-mesh changed 24 cases' energies by 0.007 eV on average (0.2% of their mean size), and by at most 0.08.", "With two or more ligands on the atom, one search alone can miss a far lower form. ", "Molecules and crystals passed our check of the changes between like cases, against measured or tabulated enthalpies, which include the vibrations that these energies lack. r²SCAN+rVV10's mean errors, with their shares of the enthalpies' mean size, were 0.17 eV (5%) for 19 sublimations of halides, 0.10 eV (9%) for 13 gaseous dimers and adducts, 0.31 eV (33%) for 9 gas reactions that each exchange two to four F for Cl (half of it from InF₃ alone) and 0.33 eV (35%) for 4 reactions that form gaseous acetylacetonates. In the first two groups its values mostly lie above the enthalpies. On r²SCAN+rVV10's structures the four shares were 4, 8, 50 and 52% in HSE06-D3(BJ); 11, 10, 39 and 46% in rev-vdW-DF2; 43, 42, 41 and 53% in RPBE; 4, 5, 35 and 24% in ωB97M-V.", "Energies are electronic ones, extrapolated to no smearing, with no zero-point, thermal or entropy terms and no spin–orbit coupling. They hold for this slab and coverage, and the slab's size wasn't varied for this case.", "These are differences between minima. No barrier was calculated, nor any decomposition of the ligands, and each gas is the one written molecule, though some would condense or form larger ones."], "values": [{"quantity": "energy to take up the last ligand from its acid", "definition": "[the surface with 1 hfac on its Mg atom and 1 F fewer] + Hhfac → [the surface with 2 hfac on its Mg atom and 2 F fewer] + HF", "eV": {"r²SCAN+rVV10": 0.47, "HSE06-D3(BJ)": 0.62, "rev-vdW-DF2": 0.72, "RPBE": 1.94, "ωB97M-V": 0.45}, "agreement": "The 4 methods with dispersion agree on the sign, and span 0.27 eV, or 57% of r²SCAN+rVV10's value. RPBE, without dispersion, has the same sign as r²SCAN+rVV10."}, {"quantity": "energy for the atom to leave with its ligands", "definition": "[the surface with 2 hfac on its Mg atom and 2 F fewer] → [the surface without its Mg atom and 2 F] + Mg(hfac)₂", "eV": {"r²SCAN+rVV10": 4.53, "HSE06-D3(BJ)": 3.98, "rev-vdW-DF2": 3.47, "RPBE": 0.32, "ωB97M-V": 4.32}, "agreement": "The 4 methods with dispersion agree on the sign, and span 1.06 eV, or 23% of r²SCAN+rVV10's value. RPBE, without dispersion, has the same sign as r²SCAN+rVV10."}, {"quantity": "energy for the atom to leave as its plain halide", "definition": "[the starting surface] → [the surface without its Mg atom and 2 F] + MgF₂", "eV": {"r²SCAN+rVV10": 6.21, "HSE06-D3(BJ)": 5.95, "rev-vdW-DF2": 5.42, "RPBE": 4.37, "ωB97M-V": 5.95}, "agreement": "The 4 methods with dispersion agree on the sign, and span 0.79 eV, or 13% of r²SCAN+rVV10's value. RPBE, without dispersion, has the same sign as r²SCAN+rVV10."}, {"quantity": "energy of the whole removal from this site", "definition": "[the starting surface] + 2 Hhfac → [the surface without its Mg atom and 2 F] + Mg(hfac)₂ + 2 HF", "eV": {"r²SCAN+rVV10": 4.31, "HSE06-D3(BJ)": 4.04, "rev-vdW-DF2": 3.79, "RPBE": 2.89, "ωB97M-V": 4.08}, "agreement": "The 4 methods with dispersion agree on the sign, and span 0.52 eV, or 12% of r²SCAN+rVV10's value. RPBE, without dispersion, has the same sign as r²SCAN+rVV10."}, {"quantity": "energy of the vacancy's healing", "definition": "[the surface without its Mg atom and 2 F] → [the surface without its Mg atom and 2 F, with its other metal atoms free to change sites]", "eV": {"HSE06-D3(BJ)": -0.99, "rev-vdW-DF2": -1.0, "RPBE": -0.99, "ωB97M-V": -1.03}}, {"quantity": "energy of the whole removal from the bulk crystal", "definition": "[one Mg atom's share of the bulk crystal] + 2 Hhfac → Mg(hfac)₂ + 2 HF", "eV": {"r²SCAN+rVV10": 2.48, "HSE06-D3(BJ)": 2.32, "rev-vdW-DF2": 2.18, "RPBE": 1.55, "ωB97M-V": 2.3}, "agreement": "The 4 methods with dispersion agree on the sign, and span 0.30 eV, or 12% of r²SCAN+rVV10's value. RPBE, without dispersion, has the same sign as r²SCAN+rVV10."}], "notes": ["In the search for the surface with 2 hfac on its Mg atom and 2 F fewer, the learned potential met a form 1.05 eV below its own lowest, in which a ligand was no longer bonded to the reacting atom, and which DFT didn't calculate (DFT met a form 0.67 eV lower in which a ligand was no longer bonded to the reacting atom). That form was passed over, so the state may be metastable.", "The energies of leaving and removal are to the vacancy at the atom's own site. Adding the energy of healing gives them once its neighbours have moved."], "states": {"about": "All of these are r²SCAN+rVV10's, unless a key names another method. An atom's number is its place in the cell, and a bonded neighbour is any atom within about 1.3 times the sum of the covalent radii. A slab's gap and edges are those of the whole thin slab at its k-points, surface states and underside included, so they aren't the material's own. Where a molecule has no bound empty level, its LUMO is a state of its box. The dipole is the whole cell's, and is positive where its positive end is on top. Numbers differ from state to state. Positions are those of the reacting atom, its ligands and their bonded neighbours, or of the atoms around a vacancy, with the vacuum along +z.", "each": [{"state": "the starting surface", "formula": "Mg₄₈F₉₆", "bonded_neighbours_Å": {"Mg47": "F111 1.91, F96 1.96, F128 1.96, F121 1.96, F118 1.96"}, "bonds_that_tie_it_to_the_surface_Å": {"Mg47": [1.91, 1.96, 1.96, 1.96, 1.96]}, "bader_charges_e": {"Mg47": 1.8}, "gap_eV": {"r²SCAN+rVV10": 6.8, "HSE06-D3(BJ)": 8.13}, "band_edges_from_the_vacuum_eV": {"r²SCAN+rVV10": {"highest_filled": -9.19, "lowest_empty": -2.39}, "HSE06-D3(BJ)": {"highest_filled": -10.33, "lowest_empty": -2.2}}, "dipole_e_Å": 0.01, "positions_Å": "Mg47 3.25 3.04 13.72; F96 2.03 4.55 13.90; F111 3.25 3.04 11.81; F118 4.48 1.52 13.90; F121 4.49 4.55 13.90; F128 2.03 1.52 13.91"}, {"state": "the surface with 1 hfac on its Mg atom and 1 F fewer", "formula": "Mg₄₈C₅HO₂F₁₀₁", "other_starts_relaxed_by_dft_lie_higher_by_eV": [0.09], "bonded_neighbours_Å": {"Mg47": "F128 1.98, F111 1.98, F96 1.98, F121 2.01, F118 2.02, O144 2.02"}, "bonds_that_tie_it_to_the_surface_Å": {"Mg47": [1.98, 1.98, 1.98, 2.01, 2.02]}, "ligands'_bonds_to_metal_atoms_Å": ["hfac: O144–Mg47 2.02, F147–Mg46 2.25, O156–Mg34 2.12, O156–Mg36 2.05"], "rise_from_its_starting_place_Å": 0.11, "bader_charges_e": {"Mg47": 1.8, "O144": -1.25, "O156": -1.34, "sum over the ligands": -0.9}, "gap_eV": {"r²SCAN+rVV10": 3.24, "HSE06-D3(BJ)": 4.13}, "dipole_e_Å": 0.46}, {"state": "the surface with 2 hfac on its Mg atom and 2 F fewer", "formula": "Mg₄₈C₁₀H₂O₄F₁₀₆", "other_starts_relaxed_by_dft_lie_higher_by_eV": [0.0, 0.43], "bonded_neighbours_Å": {"Mg47": "F127 1.92, F96 1.96, F118 1.97, F111 2.08, O155 2.01, O169 2.41"}, "bonds_that_tie_it_to_the_surface_Å": {"Mg47": [1.92, 1.96, 1.97, 2.08]}, "ligands'_bonds_to_metal_atoms_Å": ["hfac: O143–Mg46 1.94, O155–Mg47 2.01", "hfac: O157–Mg34 2.09, O157–Mg36 2.09, F168–Mg48 2.16, O169–Mg36 2.30, O169–Mg47 2.41, O169–Mg48 2.15"], "rise_from_its_starting_place_Å": 0.27, "bader_charges_e": {"Mg47": 1.8, "O143": -1.28, "O155": -1.3, "O157": -1.31, "O169": -1.34, "sum over the ligands": -1.81}, "gap_eV": {"r²SCAN+rVV10": 1.89, "HSE06-D3(BJ)": 2.69}, "band_edges_from_the_vacuum_eV": {"r²SCAN+rVV10": {"highest_filled": -6.76, "lowest_empty": -4.88}, "HSE06-D3(BJ)": {"highest_filled": -7.24, "lowest_empty": -4.54}}, "dipole_e_Å": 0.27, "positions_Å": "Mg34 6.48 1.45 13.75; Mg36 6.56 4.62 13.83; Mg46 3.28 -0.02 13.77; Mg47 3.06 2.93 13.99; Mg48 3.10 6.13 13.79; F96 1.99 4.55 13.73; F111 3.31 3.09 11.93; F118 4.51 1.60 13.78; F127 1.92 1.42 13.63; O143 3.35 0.02 15.71; C144 2.56 -0.07 16.67; C145 2.38 -1.49 17.24; F146 3.22 -1.69 18.27; F147 1.15 -1.73 17.67; F148 2.69 -2.43 16.30; C149 1.89 0.98 17.28; C150 2.01 2.31 16.87; C151 1.19 3.32 17.71; F152 1.84 3.53 18.89; F153 -0.03 2.86 18.02; F154 1.06 4.49 17.11; O155 2.73 2.81 15.97; H156 1.20 0.76 18.09; O157 6.54 3.00 15.15; C158 6.22 3.11 16.37; C159 6.87 2.13 17.36; F160 8.02 1.66 16.88; F161 7.13 2.76 18.52; F162 6.05 1.12 17.62; C163 5.33 4.06 16.85; C164 4.58 4.85 16.01; C165 3.84 6.01 16.69; F166 3.38 5.71 17.89; F167 4.63 7.07 16.78; F168 2.77 6.37 15.91; O169 4.45 4.75 14.73; H170 5.22 4.19 17.92"}, {"state": "Hhfac", "formula": "C₅H₂O₂F₆", "bonded_neighbours_Å": {"H1": "O14 1.01"}, "bader_charges_e": {"H1": 0.65, "O14": -1.16}}, {"state": "HF", "formula": "HF", "bonded_neighbours_Å": {"H1": "F2 0.92"}, "bader_charges_e": {"H1": 0.72, "F2": -0.72}}, {"state": "the surface without its Mg atom and 2 F", "formula": "Mg₄₇F₉₄", "other_starts_relaxed_by_dft_lie_higher_by_eV": [0.09, 0.3], "bonded_neighbours_Å": {"F109": "Mg31 1.88, Mg29 1.89", "F94": "Mg47 1.87, Mg22 1.88", "F116": "Mg46 1.85, Mg34 1.88", "F125": "Mg20 1.86, Mg46 1.88", "Mg47": "F94 1.87, F131 1.89, F112 1.94, F97 2.03, F121 2.07", "Mg36": "F130 1.87, F131 1.88, F117 1.92, F119 2.04, F118 2.06", "Mg22": "F94 1.88, F127 1.89, F96 1.94, F126 1.98, F95 2.09", "Mg20": "F125 1.86, F133 1.90, F124 1.94, F126 1.99, F93 2.02"}, "gap_eV": {"r²SCAN+rVV10": 6.23, "HSE06-D3(BJ)": 7.53}, "dipole_e_Å": 0.28, "positions_Å": "Mg20 -0.02 1.34 13.72; Mg22 0.05 4.73 13.71; Mg36 6.48 4.38 13.76; Mg47 3.29 5.99 13.79; F94 1.91 4.73 13.98; F109 3.29 3.06 11.81; F116 4.62 1.34 13.96; F125 1.82 1.34 13.99"}, {"state": "Mg(hfac)₂", "formula": "MgC₁₀H₂O₄F₁₂", "bonded_neighbours_Å": {"Mg1": "O28 1.94, O2 1.94, O14 1.95, O16 1.95"}, "bader_charges_e": {"Mg1": 1.77, "O2": -1.28, "O14": -1.28, "O16": -1.28, "O28": -1.28}, "homo_lumo_gap_eV": {"r²SCAN+rVV10": 3.47, "HSE06-D3(BJ)": 4.3}, "positions_Å": "Mg1 8.59 10.40 11.05; O2 7.68 10.80 9.38; C3 8.23 11.17 8.31; C4 7.23 11.41 7.16; F5 6.54 10.30 6.91; F6 6.37 12.37 7.51; F7 7.84 11.79 6.03; C8 9.59 11.36 8.08; C9 10.53 11.15 9.08; C10 12.02 11.38 8.76; F11 12.52 12.32 9.58; F12 12.71 10.25 8.95; F13 12.23 11.78 7.50; O14 10.32 10.79 10.27; H15 9.92 11.68 7.10; O16 8.04 11.34 12.66; C17 7.68 10.81 13.74; C18 7.31 11.83 14.83; F19 8.35 12.62 15.10; F20 6.30 12.60 14.41; F21 6.93 11.25 15.98; C22 7.58 9.45 14.03; C23 7.90 8.48 13.08; C24 7.78 7.00 13.46; F25 8.98 6.40 13.35; F26 6.94 6.38 12.62; F27 7.34 6.81 14.71; O28 8.30 8.67 11.90; H29 7.25 9.14 15.01"}, {"state": "MgF₂", "formula": "MgF₂", "bonded_neighbours_Å": {"Mg1": "F3 1.74, F2 1.74"}, "bader_charges_e": {"Mg1": 1.78, "F3": -0.89}}, {"state": "the surface without its Mg atom and 2 F, with its other metal atoms free to change sites", "formula": "Mg₄₇F₉₄", "bonded_neighbours_Å": {"Mg22": "F95 1.91, F110 1.92, F120 1.97, F117 1.98, F127 1.99", "F110": "Mg22 1.92, Mg29 1.98, Mg31 1.99", "F117": "Mg46 1.95, Mg22 1.98, Mg34 2.05", "F95": "Mg22 1.91, Mg47 1.91", "F127": "Mg46 1.99, Mg22 1.99, Mg20 2.01", "F120": "Mg22 1.97, Mg47 1.97, Mg36 1.98", "Mg20": "F94 1.87, F133 1.90, F126 1.96, F93 2.01, F127 2.01", "Mg24": "F97 1.87, F128 1.90, F100 1.96, F99 2.01, F98 2.01"}, "gap_eV": {"r²SCAN+rVV10": 6.66, "HSE06-D3(BJ)": 7.96}, "dipole_e_Å": 0.46}]}, "run_times": ["r²SCAN+rVV10 relaxation in our DFT code, with the learned potential PET-MAD choosing the steps, 11 runs (141 to 170 atoms): 34 to 822 s each on 16 vCPUs (AMD EPYC, Intel Xeon).", "r²SCAN+rVV10 single point in our DFT code, with a search for lower electronic states, 11 runs (141 to 170 atoms): 56 to 571 s each on 16 vCPUs (AMD EPYC, Intel Xeon).", "search for low forms with the learned potential PET-MAD and D3(BJ), 7 runs (141 to 170 atoms): 2,027 to 3,923 s each on 16 vCPUs (AMD EPYC, Intel Xeon).", "search for low forms with the learned potential PET-MAD and D3(BJ) (144 atoms): 3,133 s on 32 vCPUs (AMD EPYC).", "rev-vdW-DF2 single point in our DFT code, with a search for lower electronic states, 5 runs (141 to 170 atoms): 37 to 109 s each on 16 vCPUs (AMD EPYC).", "RPBE single point in our DFT code, with a search for lower electronic states, 5 runs (141 to 170 atoms): 31 to 81 s each on 16 vCPUs (AMD EPYC, Intel Xeon).", "HSE06-D3(BJ) single point in our DFT code, with a search for lower electronic states (144 atoms): 17 s on one H100.", "ωB97M-V single point in our DFT code, with a search for lower electronic states, 4 runs (141 to 157 atoms): 32 to 49 s each on one H200.", "HSE06-D3(BJ) single point in our DFT code, with a search for lower electronic states, 3 runs (141 to 157 atoms): 14 to 21 s each on one H200.", "HSE06-D3(BJ) single point in our DFT code, with a search for lower electronic states (170 atoms): 586 s on 16 vCPUs (Intel Xeon).", "ωB97M-V single point in our DFT code, with a search for lower electronic states (170 atoms): 1,852 s on 16 vCPUs (AMD EPYC).", "search for a molecule's low forms with the learned potential OrbMol-v2, 4 runs (2 to 29 atoms): 16 to 211 s each on 8 vCPUs (AMD EPYC).", "r²SCAN+rVV10 relaxation of a molecule in our DFT code, with the learned potential OrbMol-v2 choosing the steps, 4 runs (2 to 29 atoms): 12 to 76 s each on 16 vCPUs (AMD EPYC, Intel Xeon).", "r²SCAN+rVV10 single point of a molecule in our DFT code, with a search for lower electronic states, 2 runs (15 to 29 atoms): 29 to 115 s each on 16 vCPUs (AMD EPYC, Intel Xeon).", "rev-vdW-DF2 single point of a molecule in our DFT code, with a search for lower electronic states, 2 runs (15 to 29 atoms): 20 to 107 s each on 16 vCPUs (AMD EPYC, Intel Xeon).", "RPBE single point of a molecule in our DFT code, with a search for lower electronic states, 2 runs (15 to 29 atoms): 13 to 24 s each on 16 vCPUs (AMD EPYC).", "HSE06-D3(BJ) single point of a molecule in our DFT code, with a search for lower electronic states, 2 runs (15 to 29 atoms): 15 to 19 s each on one H200.", "ωB97M-V single point of a molecule in our DFT code, with a search for lower electronic states, 2 runs (15 to 29 atoms): 22 to 32 s each on one H200.", "r²SCAN+rVV10 single point of a molecule in our DFT code, with a search for lower electronic states, 2 runs (2 to 3 atoms): 31 to 32 s each on 8 vCPUs (AMD EPYC).", "rev-vdW-DF2 single point of a molecule in our DFT code, with a search for lower electronic states, 2 runs (2 to 3 atoms): 17 to 18 s each on 8 vCPUs (AMD EPYC).", "RPBE single point of a molecule in our DFT code, with a search for lower electronic states, 2 runs (2 to 3 atoms): 9 to 12 s each on 8 vCPUs (AMD EPYC).", "HSE06-D3(BJ) single point of a molecule in our DFT code, with a search for lower electronic states, 2 runs (2 to 3 atoms): 19 to 21 s each on 8 vCPUs (AMD EPYC).", "ωB97M-V single point of a molecule in our DFT code, with a search for lower electronic states, 2 runs (2 to 3 atoms): 62 to 66 s each on 8 vCPUs (AMD EPYC).", "r²SCAN+rVV10 single point of the bulk crystal in our DFT code, with a search for lower electronic states (6 atoms): 4 s on 16 vCPUs (AMD EPYC).", "rev-vdW-DF2 single point of the bulk crystal in our DFT code, with a search for lower electronic states (6 atoms): 4 s on 16 vCPUs (AMD EPYC).", "RPBE single point of the bulk crystal in our DFT code, with a search for lower electronic states (6 atoms): 3 s on 16 vCPUs (AMD EPYC).", "HSE06-D3(BJ) single point of the bulk crystal in our DFT code, with a search for lower electronic states (6 atoms): 53 s on 16 vCPUs (AMD EPYC).", "ωB97M-V single point of the bulk crystal in our DFT code, with a search for lower electronic states (6 atoms): 18 s on one H200."]}